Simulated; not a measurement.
{"formula": "Ti2Au3Al", "space_group": "P2/m", "property": "relaxed structure and formation energy", "method": {"name": "r²SCAN", "program": "our DFT code", "known_error": "On alloys and other crystals with few anions or none in our tests, it missed measured formation enthalpies by 0.05 eV per atom and volumes by 1.5% on average. Its competing phases and elements may have used any of our builds. Put on one zero, their energies agreed within 0.13 meV per atom in nine of ten, but about one magnetic run in fifty ended in another state."}, "notes": ["A learned potential took the relaxation's first steps, and DFT finished it. No distortion of lower symmetry was looked for, except any that an order of spins or orbitals brings, so the crystal may be unstable against one.", "The values with spin–orbit coupling rest on a further run, with no atom moved and the spins started along c. All the others leave it out. In our tests on six compounds, our DFT code and VASP differed by 0.01 eV per atom on average in the coupling's effect on the formation energy.", "The hull is built from a list of measured and predicted phases of these elements, in the same method. Most of those were relaxed by a learned potential and then loosely by DFT, which in a few left the potential's cell as it was.", "In our tests the cohesive energies of 22 transition metals missed by 0.4 eV per atom on average, and a compound carries its elements' errors in proportion.", "The states at the Fermi level are averaged over about 0.1 eV.", "A label such as Ti1 counts that element's sites, in the structure's order.", "The formation energy is relative to ω-Ti (lower in r²SCAN than its usual form), fcc Au and fcc Al.", "Our list of phases has no other structure of this formula, so none was compared.", "r²SCAN can give a metal moments that are too large, or that the real one lacks, and can choose the wrong order."], "caution": "Some of these results are doubtful; see the notes after them.", "values": {"formation_energy_eV_per_atom": -0.446, "energy_above_hull_meV_per_atom": 76, "cohesive_energy_eV_per_atom": 4.32, "band_gap_eV": 0.0, "states_at_fermi_level_per_eV_per_atom": 0.46, "unenhanced_sommerfeld_coefficient_mJ_per_K2_per_mol_of_atoms": 1.08, "density_g_per_cm3": 11.84, "volume_Å3_per_atom": 16.68, "magnetic_order": "antiferromagnetic", "kind_of_order_is_decided_in_this_method": false, "net_moment_μB_per_formula_unit": 0.0, "formation_energy_with_spin_orbit_eV_per_atom": -0.478, "band_gap_with_spin_orbit_eV": 0.0, "states_at_fermi_level_with_spin_orbit_per_eV_per_atom": 0.46, "dimensions_of_bonding": 3, "is_polar": false, "nearest_neighbours_Å": {"Au–Al": 2.67, "Ti–Au": 2.73, "Ti–Ti": 2.84}, "neighbours": {"Ti1": "8 Au (2 at 2.80, 2 at 2.83 and 4 at 2.94 Å) and 6 Ti at 2.84 to 3.45 Å", "Ti2": "4 Ti at 2.84 to 3.42 Å, 8 Au (6 at 2.86 and 2 at 2.90 Å) and 2 Al at 3.40 Å", "Ti3": "8 Au at 2.78 to 2.85 Å, 4 Ti at 2.89 to 3.45 Å and 2 Al at 3.40 Å", "Ti4": "8 Au at 2.73 to 2.82 Å, 4 Al at 2.95 to 3.32 Å and 2 Ti at 3.41 Å", "Au1 and Au2": "2 Al at 2.67 to 2.83 Å, 6 Ti at 2.73 to 2.86 Å and 5 Au at 2.88 to 3.23 Å", "Au3 and Au4": "3 Al at 2.70 to 2.74 Å, 5 Ti at 2.78 to 2.94 Å and 5 Au at 3.01 to 3.32 Å", "Al1": "8 Au at 2.70 to 2.83 Å and 2 Ti at 2.95 and 2.98 Å", "Al2": "8 Au at 2.67 to 2.73 Å, 1 Al at 3.04 Å and 1 Ti at 3.14 Å"}, "lowest_mixture_of_other_formulas": [{"formula": "TiAuAl", "space_group": "P6_3/mmc", "share_of_atoms": 0.5, "formation_energy_eV_per_atom": -0.555, "structure_is_from": "the Materials Project"}, {"formula": "TiAu2", "space_group": "Cmcm", "share_of_atoms": 0.5, "formation_energy_eV_per_atom": -0.489, "structure_is_from": "our own calculations"}], "energy_above_that_mixture_meV_per_atom": 76}, "structure": {"cell": {"a": 7.079, "b": 6.786, "c": 8.793, "beta": 108.6}, "sites": [["Ti", "2m", 0.0084, 0, 0.231], ["Ti", "2m", 0.3104, 0, 0.0814], ["Ti", "2m", 0.3461, 0, 0.5755], ["Ti", "2n", 0.0047, 0.5, 0.7374], ["Au", "2i", 0, 0.2879, 0], ["Au", "2k", 0, 0.2237, 0.5], ["Au", "4o", 0.3425, 0.2785, 0.3328], ["Au", "4o", 0.3437, 0.2552, 0.832], ["Al", "2n", 0.3157, 0.5, 0.5801], ["Al", "2n", 0.335, 0.5, 0.0759]], "relaxed_in": "r²SCAN", "before_relaxation": {"source": "a calculated one from the Alexandria database", "space_group": "Cmmm", "cell": {"a": 4.477, "b": 13.532, "c": 6.755}, "sites": [["Ti", "2a", 0, 0, 0], ["Ti", "2d", 0, 0, 0.5], ["Ti", "4i", 0, 0.341, 0], ["Au", "4l", 0, 0.5, 0.2675], ["Au", "8n", 0, 0.1727, 0.2619], ["Al", "4j", 0, 0.3363, 0.5]]}}, "notes_on_the_results": {"notes": ["The crystal's relaxation began in space group Cmmm with 12 atoms in the primitive cell, and didn't keep that symmetry.", "The magnetic order is undecided, since the lowest states are too close to rank with confidence.", "Against the structure on which the magnetic orders were first compared, the lowest one's relaxation shifts atoms by up to 0.32 Å."]}, "run_times": {"relaxation_and_ground_state": ["The learned potential PET-MAD, first guess at the structure, which DFT may not use (12 atoms): 20 s on 4 vCPUs (AMD EPYC).", "Our DFT code, r²SCAN single point, 6 runs (12 atoms): from 7 s (160 k-points, light settings) to 38 s (160 k-points, spin-polarised, light settings) on 4 vCPUs, summing to 2.6 min.", "Our DFT code, r²SCAN single point, 17 runs (spin-polarised): from 11 s (24 atoms, 80 k-points, light settings) to 3.0 min (48 atoms, 144 k-points) on 16 vCPUs, summing to 14 min.", "Our DFT code, r²SCAN relaxation, 2 runs (spin-polarised): 14 s (12 atoms, 192 k-points, 6 steps) and 6.3 min (48 atoms, 48 k-points, 10 steps) on 16 vCPUs.", "Our DFT code, r²SCAN single point with band energies (48 atoms, 144 k-points, bands at 120 k-points, spin-polarised): 3.5 min on 16 vCPUs (AMD EPYC).", "Our DFT code, r²SCAN single point with density of states (48 atoms, 30 k-points, 240-point k-mesh for the density of states, spin-polarised): 2.5 min on 16 vCPUs (Intel Xeon).", "Our DFT code, r²SCAN+SOC single point with density of states (48 atoms, 30 k-points, 240-point k-mesh for the density of states): 8.8 min on 16 vCPUs (Intel Xeon).", "Together these used 9.6 vCPU-hours."]}}